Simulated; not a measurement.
{"formula": "MgHfZr2N4", "space_group": "P2/m", "property": "Bader charges", "method": {"name": "r²SCAN, with Bader's analysis of the density", "program": "our DFT code", "known_error": "In our tests on over 100 crystals, our DFT code's and VASP's mean charges of an element differed by 0.01 e in the median, and by about 0.3 e at most, in perchlorates, where our DFT code's match a calculation with all the electrons."}, "notes": ["A Bader charge is not an oxidation state: in a salt it's usually smaller, and in an alloy it also counts how the atoms share the space.", "Our own script averages the atoms' charges, and gives any maximum of the density on a bond between two like atoms of a non-metal or metalloid to those atoms.", "Electrons between the atoms, as in an electride, count as an atom's unless the density has a maximum there.", "The values leave out spin–orbit coupling."], "structure": {"cell": {"a": 5.523, "b": 3.203, "c": 5.549, "beta": 109.34}, "sites": [["Mg", "1a", 0, 0, 0], ["Hf", "1e", 0.5, 0.5, 0], ["Zr", "1f", 0, 0.5, 0.5], ["Zr", "1g", 0.5, 0, 0.5], ["N", "2m", 0.2531, 0, 0.7579], ["N", "2n", 0.2535, 0.5, 0.2489]], "relaxed_in": "r²SCAN", "starting_structure": "a calculated one from the Alexandria database"}, "values": {"mean_charges_e": {"Mg": 1.73, "Hf": 2.2, "Zr": 2.06, "N": -2.01}, "mean_basin_volumes_Å3": {"Mg": 4.8, "Hf": 10.8, "Zr": 11.2, "N": 13.7}}, "ground_state": {"method": "r²SCAN", "program": "our DFT code", "energy_above_hull_meV_per_atom": 35, "magnetic_order": "none"}, "run_times": {"this_property": ["Our DFT code, r²SCAN single point with Bader charges (8 atoms, 972 k-points): 12 s on 16 vCPUs (Intel Xeon)."]}}